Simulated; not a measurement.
{"formula": "Ca2PbOsO6", "space_group": "R3", "property": "relaxed structure and formation energy", "method": {"name": "r²SCAN", "program": "dft", "known_error": "On oxides and halides in our tests, it missed measured formation enthalpies by 0.07 eV per atom and volumes by 1% on average. Its competing phases and elements may have used any of our builds. Put on one zero, their energies agreed within 0.13 meV per atom in nine of ten, but about one magnetic run in fifty ended in another state."}, "notes": ["A learned potential took the relaxation's first steps, and DFT finished it. No distortion of lower symmetry was looked for, except any that an order of spins or orbitals brings, so the crystal may be unstable against one.", "The values with spin–orbit coupling rest on a further run, with no atom moved and the spins started along c. All the others leave it out. In our tests on four compounds of Pb, formation energies lay 0.12 eV per atom below measured enthalpies on average without the coupling, and 0.03 below with it.", "The hull is built from a list of measured and predicted phases of these elements, in the same method. Most of those were relaxed by a learned potential and then loosely by DFT, which in a few left the potential's cell as it was.", "In our tests the cohesive energies of 22 transition metals missed by 0.4 eV per atom on average, and a compound carries its elements' errors in proportion.", "Without spin–orbit coupling, which lowers free atoms of Tl, Pb, Bi and Po, the cohesive energy is too high.", "The states at the Fermi level are averaged over about 0.1 eV.", "A label such as Ca1 counts that element's sites, in the structure's order.", "The formation energy is relative to fcc Ca, fcc Pb, hcp Os and O₂ molecules.", "Our list of phases has no other structure of this formula, so none was compared.", "Without a U, r²SCAN can turn an insulating oxide or halide with moments into a metal.", "The magnetic orders were compared without spin–orbit coupling, which is strong on Os, and can change which is lowest.", "r²SCAN can give a metal moments that are too large, or that the real one lacks, and can choose the wrong order."], "caution": "Some of these results are doubtful; see the notes after them.", "structure": {"cell": {"a": 5.704, "c": 15.342}, "sites": [["Ca", "3a", 0, 0, 0], ["Ca", "3a", 0, 0, 0.4863], ["Pb", "3a", 0, 0, 0.2187], ["Os", "3a", 0, 0, 0.6915], ["O", "9b", 0.0041, 0.7342, 0.6083], ["O", "9b", 0.0138, 0.2924, 0.7537]], "relaxed_in": "r²SCAN", "before_relaxation": {"source": "a calculated one from the Alexandria database", "space_group": "R3", "cell": {"a": 5.764, "c": 15.572}, "sites": [["Ca", "3a", 0, 0, 0], ["Ca", "3a", 0, 0, 0.4865], ["Pb", "3a", 0, 0, 0.2188], ["Os", "3a", 0, 0, 0.6907], ["O", "9b", 0.0063, 0.735, 0.6077], ["O", "9b", 0.0115, 0.2914, 0.7528]]}}, "values": {"formation_energy_eV_per_atom": -2.019, "energy_above_hull_meV_per_atom": 65, "cohesive_energy_eV_per_atom": 5.23, "band_gap_eV": 0.0, "states_at_fermi_level_per_eV_per_atom": 0.38, "unenhanced_sommerfeld_coefficient_mJ_per_K2_per_mol_of_atoms": 0.89, "density_g_per_cm3": 6.61, "volume_Å3_per_atom": 14.41, "magnetic_order": "ferromagnetic", "kind_of_order_is_decided_in_this_method": true, "net_moment_μB_per_formula_unit": 2.0, "formation_energy_with_spin_orbit_eV_per_atom": -1.997, "band_gap_with_spin_orbit_eV": 0.0, "states_at_fermi_level_with_spin_orbit_per_eV_per_atom": 0.34, "dimensions_of_bonding": 3, "is_polar": true, "nearest_neighbours_Å": {"Os–O": 1.89, "Ca–O": 2.28, "Pb–O": 2.3}, "neighbours": {"Ca1": "6 O (3 at 2.28 and 3 at 2.40 Å)", "Ca2": "6 O (3 at 2.34 and 3 at 2.42 Å) [CaO₆ octahedron, angles 66 to 103°]", "Pb": "6 O (3 at 2.30 and 3 at 2.84 Å) [PbO₃ trigonal pyramid]", "Os": "6 O (3 at 1.89 and 3 at 1.99 Å) [OsO₆ octahedron, angles 83 to 97°]", "O1": "1 Os at 1.99 Å, 2 Ca at 2.28 and 2.42 Å and 1 Pb at 2.30 Å", "O2": "1 Os at 1.89 Å, 2 Ca at 2.34 and 2.40 Å and 1 Pb at 2.84 Å"}, "shortest_distances_of_other_pairs_Å": {"Ca–Os": 3.15, "Ca–Pb": 3.36, "Pb–Os": 3.93}, "lowest_mixture_of_other_formulas": [{"formula": "Ca3OsO6", "space_group": "P2_1/c", "share_of_atoms": 0.5, "formation_energy_eV_per_atom": -2.506, "structure_is_by_analogy": true}, {"formula": "CaPb2OsO6", "space_group": "P2_1/c", "share_of_atoms": 0.5, "formation_energy_eV_per_atom": -1.663, "structure_is_from": "Alexandria"}], "energy_above_that_mixture_meV_per_atom": 65}, "notes_on_the_results": {"notes": ["Through its 6 O, Ca1 shares a face with 1 Pb, edges with 3 Os, and corners with 6 Ca (Ca–O–Ca 117 to 133°) and 3 Pb. Through its 6 O, Ca2 shares a face with 1 Os, edges with 3 Pb, and corners with 6 Ca (Ca–O–Ca 117 to 133°) and 3 Os. Through its 6 O, Pb shares a face with 1 Ca, edges with 3 Ca, and corners with 3 Ca and 6 Os. Through its 6 O, Os shares a face with 1 Ca, edges with 3 Ca, and corners with 3 Ca and 6 Pb.", "The Os ions lie on a symmetry axis and, by a rough count from the net moment, may have their d level partly filled. Uniform strains that split it led to no clearly lower state, but no run started from a Jahn–Teller distortion that alternates from ion to ion. So r²SCAN could have missed a gap that needs such a distortion, or an order of the orbitals or charges."]}, "run_times": {"relaxation_and_ground_state": ["The learned potential PET-MAD, first guess at the structure, which DFT may not use (10 atoms): 10 s on 4 vCPUs (AMD EPYC).", "r²SCAN single point, 8 runs (10 atoms): from 9 s (4×4×4 k-mesh, spin-polarised) to 34 s (98 k-points, spin-polarised, light settings) on 4 vCPUs, summing to 3.0 min.", "r²SCAN single point, 8 runs (spin-polarised): from 15 s (20 atoms, 64 k-points, light settings) to 6.1 min (40 atoms, 160 k-points) on 16 vCPUs, summing to 11 min.", "r²SCAN relaxation, 4 runs (spin-polarised): from 25 s (10 atoms, 320 k-points, 6 steps) to 8.3 min (40 atoms, 72 k-points, 18 steps) on 16 vCPUs (Intel Xeon), summing to 14 min.", "r²SCAN single point with band energies, 3 runs (10 atoms, 9×9×9 k-mesh, spin-polarised): from 22 s (bands at 40 k-points) to 37 s (bands at 294 k-points) on 16 vCPUs (Intel Xeon), summing to 94 s.", "r²SCAN single point with density of states (10 atoms, 5×5×5 k-mesh, 10×10×10 k-mesh for the density of states, spin-polarised): 23 s on 16 vCPUs (Intel Xeon).", "r²SCAN+SOC single point with density of states (10 atoms, 5×5×5 k-mesh, 10×10×10 k-mesh for the density of states): 84 s on 16 vCPUs (Intel Xeon).", "Together these used 7.9 vCPU-hours."]}}